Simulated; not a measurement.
{"formula": "CoSn2O5", "space_group": "Cmcm", "property": "magnetic ordering temperature, exchange couplings and magnons", "method": {"name": "r²SCAN+U (U = 2.3 eV on Co) fit to collinear orders' energies, with a classical Monte Carlo", "program": "The DFT code and UppASD 6.0.2", "known_error": "On oxides and fluorides with a U it was mostly too low, and came within a quarter of the measured ordering temperature for 7 of 9 in our first test but only 1 of 11 in a second, where it gave 0.1 to 2 times the measured one, and it was far too high for a ferromagnetic iodide."}, "notes": ["The couplings are from the energies of collinear orders, with the relaxed crystal held. 14 runs were made, in cells of up to 32 atoms. The k-meshes have 24 to 48 points.", "The Curie–Weiss temperature is much rougher than an ordering temperature, and can have the wrong sign where couplings compete.", "A coupling's neighbours are the number of such pairs that an atom of its first site has, on average.", "With the same couplings, quantum spins S would have mean-field and Curie–Weiss temperatures (S + 1)/S times as large as these classical ones.", "With a U the couplings and magnons may still be too strong. Classical spins order too low, which can hide that in the temperature.", "The values leave out spin–orbit coupling.", "The remaining notes are on the crystal's structure and ground state.", "In our tests on oxides, the gap in r²SCAN with a U missed measured ones by 0.5 eV on average, and was about as often too wide as too narrow.", "r²SCAN+U can choose the wrong magnetic order, or give one to a crystal that really has none."], "caution": "Some of these results are doubtful; see the notes after them.", "values": {"neel_temperature_K": null, "mean_field_temperature_K": 44, "curie_weiss_temperature_K": -42, "model_keeps_the_order": true, "magnon_bandwidth_meV": 7.8, "fastest_magnon_speed_km_per_s": 3.8, "mean_spins_with_what_they_induce_μB": {"Co": 3.0}, "chief_couplings": [{"pair": "Co–Co", "distance_Å": 3.94, "neighbours": 2, "spins": "opposed", "J_meV": -4.09}, {"pair": "Co–Co", "distance_Å": 5.54, "neighbours": 4, "spins": "half opposed", "J_meV": 0.15}, {"pair": "Co–Co", "distance_Å": 5.65, "neighbours": 4, "spins": "half opposed", "J_meV": -0.03}, {"pair": "Co–Co", "distance_Å": 6.41, "neighbours": 2, "spins": "opposed", "J_meV": -1.62}]}, "structure": {"cell": {"a": 3.937, "b": 10.351, "c": 10.255}, "sites": [["Co", "4c", 0, 0.1862, 0.25], ["Sn", "8f", 0, 0.1363, 0.5668], ["O", "4c", 0, 0.777, 0.25], ["O", "8f", 0, 0.0515, 0.1137], ["O", "8f", 0, 0.3059, 0.0628]], "relaxed_in": "r²SCAN+U (U = 2.3 eV on Co)", "starting_structure": "a calculated one from the Open Quantum Materials Database"}, "ground_state": {"method": "r²SCAN+U", "program": "dft", "energy_above_hull_meV_per_atom": 49, "magnetic_order": "antiferromagnetic"}, "notes_on_the_results": {"notes": ["They are fitted to E = −Σ J e·e over pairs of unit vectors, so a positive J favours parallel spins. There are 5 couplings, out to 7.5 Å, which take in those of longer bonds. Of the couplings, 1 is too small to tell from none, and taken as none. The fit misses the energies by 0.02 meV per spin, where those energies span 12 meV per spin.", "All of one atom's couplings add up to: Co +11.4 meV. In such a sum each counts as positive where it favours this order. In the model, parallel spins lie 11 meV per spin above this order, with the structure held.", "In the model this order is stable against every small turn, so no spiral, canting or other order lies lower.", "In a classical Monte Carlo (UppASD) it orders at 10 K, against 44 K in mean field. In one direction the order has next to no stiffness, so the Monte Carlo's figure depends much on the shape of the sample that was simulated, and isn't given as a value.", "The magnons are from linear spin-wave theory without anisotropy. The long waves' speed in the slowest direction couldn't be settled."]}, "run_times": {"this_property": ["r²SCAN+U single point, 7 runs (32 atoms, 24 k-points, spin-polarised): 9 to 20 s each on 16 vCPUs (AMD EPYC), summing to 91 s.", "r²SCAN+U single point, 7 runs (spin-polarised): from 17 s (16 atoms, 48 k-points) to 38 s (32 atoms, 24 k-points) on 4 vCPUs (AMD EPYC), summing to 3.4 min.", "UppASD, classical Heisenberg Monte Carlo temperature scan with the model's ground state and spin waves (4 spins and 24 couplings per cell, supercells of some thousands of spins): 36 s on 16 vCPUs (Intel Xeon).", "Together these used 47 vCPU-minutes."]}}